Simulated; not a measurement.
{"film": "amorphous AlN", "guest": "Cu", "method": "Plane-wave PAW DFT in our DFT code, at Γ, in fixed periodic cells with one added atom of the guest. Many starts were proposed by a learned potential, and r²SCAN found every structure here, with a cutoff of 330 eV, coarse grids and a held total spin. Energies are single points at those structures, with a free spin and the program's search for lower electronic states, in r²SCAN, r²SCAN+rVV10 and PBEsol at 570 eV, and in HSE06 and DD-PBE0 at 510 eV. (The cutoffs are smooth, and the program's warnings quote their upper ends, 10% higher.) Another method may prefer another site, spin or path than r²SCAN's. DD-PBE0 is PBE0 with 1/ε∞ of exact exchange, here 0.23. A full shell with a wide gap was tested for a magnetic state only in r²SCAN. There is no spin–orbit coupling, and no thermal or zero-point term. A cell's highest filled and lowest empty Kohn–Sham levels are given where they lie at the guest, shifted for its images, which can put them outside the gap.", "cells": "The film is modelled by 6 periodic cells, with no surface, which were chosen from 12 for a low energy and a wide gap. First the learned potential PET-MAD-S 1.6 quenched them from the melt at a median rate of about 100 K/ps, with springs to keep hot anions from pairing. r²SCAN, in an earlier build of our DFT code, then aged each by keeping whichever of over 100 local disturbances lowered it, and r²SCAN+rVV10 relaxed it to zero stress. This record uses 3 of them.", "check_against_measurements": "We found no measured energy of solution or charge level to check these against. Ten ions' bonds in silica, two silicate glasses and As₂Se₃ were a mean of 3.7% from those in X-ray absorption, and mostly too long, which missed our mark of 3%. The measured ions have compensating charges nearby, which these lack, and six are in a glass of another composition.", "known_errors": "Cells scatter by a median 0.14 eV, and in 10 trials another seed's first search moved the stablest energy by a mean of 0.15 eV (each about 6% of a typical one), and at worst by 0.65 eV. In cells four times as large, 9 energies at charge +1 moved by a mean of 0.02 eV (about 1%), 16 at +2 by 0.10 eV (2%), and 10 at higher charges by 0.25 eV (5%), and at worst by 0.53 eV. About a tenth of charged sites have a potential that is centred away from the guest, and can be further off. VASP's r²SCAN, at the same structures, differed from 21 energies of solution by a mean of 0.04 eV (1.5%). A search twice as hard found a site over 0.1 eV lower for 16 of 81 charges, and ended that much higher for 3. Real films have rarer and deeper sites, and other defects, than a few small cells do, and their density may differ.", "film_alone": {"atoms_in_a_cell": {"Al": 54, "N": 54}, "density_g_per_cm3": 3.11, "r²SCAN_permittivity_at_Γ_as_a_median_of_three_cells": {"static": 9.71, "optical": 4.26}, "gap_at_Γ_eV": {"r²SCAN": 2.81, "r²SCAN+rVV10": 2.77, "PBEsol": 2.27, "HSE06": 3.54, "DD-PBE0": 4.12}}, "definitions": "An energy of solution is that of moving one atom from its own crystal (fcc Cu, relaxed in each semilocal method on a dense mesh), or from the vacuum, to the lowest site found in a cell. Any electrons go to or from the middle of that method's gap. A real contact sets another Fermi level, and each eV higher adds the charge × 1 eV, so a negative energy needn't mean that the metal dissolves. A charge is the whole cell's, and needn't be the guest's oxidation state. Its images are corrected by Kumagai and Oba's scheme. Charges from −1 to +2 were tried. A learned potential relaxed over 100 starts in a cell, in its voids and its bonds, and at each charge r²SCAN relaxed the lowest few and some others. The guest replaces no atom, so a slow reaction with the film could end lower. A charge has values only if r²SCAN leaves no loose electron, hole or spin in the film in at least half of the cells, though the film's own bonds may take up or give a pair of electrons. A level under 0 or over the gap lies in a band. Two of the film's atoms count as bonded up to 0.33 Å over their covalent radii's sum, unless both are Si, Ge, B or P and they share two or more N, O or C neighbours. A bond is listed as broken or made only if their distance also changes by over 0.5 Å, and a metal's contacts with metals, Si or Ge aren't listed.", "stablest_charge_at_mid-gap": {"r²SCAN": "+1", "r²SCAN+rVV10": "+1", "PBEsol": "+1", "HSE06": "+1", "DD-PBE0": "+1"}, "its_mean_energy_of_solution_eV": {"from_its_crystal": {"r²SCAN": 1.09, "r²SCAN+rVV10": 1.01, "PBEsol": 0.78}, "from_the_free_atom": {"r²SCAN": -2.8, "r²SCAN+rVV10": -3.13, "PBEsol": -3.29, "HSE06": -2.38, "DD-PBE0": -2.41}}, "references'_moments_μB": {"the_free_atom": 1.0}, "mean_charge_levels_over_the_valence_edge_eV": {"r²SCAN": {"+1/−1": 1.97}, "r²SCAN+rVV10": {"+1/−1": 1.96}, "PBEsol": {"+1/−1": 1.76}, "HSE06": {"+1/−1": 2.61}, "DD-PBE0": {"+1/−1": 2.9}}, "methods_agree_on": {"the_stablest_charge": true, "the_sign_from_its_crystal": true, "the_sign_from_the_free_atom": true}, "by_charge": {"−1": {"mean_from_its_crystal_eV": {"r²SCAN": 2.22, "r²SCAN+rVV10": 2.16, "PBEsol": 2.04}, "mean_from_the_free_atom_eV": {"r²SCAN": -1.68, "r²SCAN+rVV10": -1.97, "PBEsol": -2.03, "HSE06": -0.7, "DD-PBE0": -0.74}, "r²SCAN_lowest_sites": {"cell 1": {"from_its_crystal_eV": 2.49, "charge_correction_in_that_eV": 0.22, "film's_bonds_changed": {"broken": {"Al–N": 4}, "made": {"Al–N": 4}}, "neighbours_Å": "N 2.03, N 2.10, Al 2.37, Al 2.48", "guest's_Bader_charge_e": -0.67, "cell's_moment_μB": 0, "highest_filled_level": {"over_the_film's_valence_edge_eV": 1.71, "share_on_the_guest": 0.4}, "atoms_within_3.6_Å_of_the_guest_xyz": "N 1.77 -0.87 0.49; N -1.62 -0.18 1.33; Al -0.02 2.19 -0.90; Al 0.56 -0.55 -2.35; Al 1.52 -0.44 2.19; Al -2.45 -1.28 0.12; N -1.40 -2.86 0.02; N 0.30 -1.81 2.66; Al 2.14 -2.37 -0.51; N -2.87 -0.53 -1.56; Al -2.17 0.98 -2.33; N 1.04 -2.41 -2.06; N -1.79 2.49 -1.34; Al 0.02 -3.11 1.33; Al 3.40 -0.15 0.13; N 0.59 3.33 0.46; Al -1.29 -0.97 3.02; N 2.20 1.34 2.38; Al 2.29 2.54 0.86; Al -2.42 1.15 2.30; N -0.79 0.31 -3.47"}, "cell 2": {"from_its_crystal_eV": 2.04, "charge_correction_in_that_eV": 0.17, "film's_bonds_changed": {"broken": {"Al–N": 1}}, "neighbours_Å": "N 1.95, Al 2.33, Al 2.40, Al 2.41, N 2.47, Al 2.61", "guest's_Bader_charge_e": -0.82, "cell's_moment_μB": 0, "highest_filled_level": {"over_the_film's_valence_edge_eV": 1.1, "share_on_the_guest": 0.31}, "atoms_within_3.6_Å_of_the_guest_xyz": "N 0.67 -0.47 1.77; Al -0.40 -1.57 -1.69; Al -0.71 0.92 -2.09; Al 1.15 1.41 1.58; N -2.36 0.19 0.73; Al -1.69 1.93 0.51; N -0.08 -2.64 -0.15; Al -0.28 -2.18 1.65; N -0.30 2.58 1.52; N -1.96 -0.68 -2.25; N -1.59 2.32 -1.35; N 1.11 -1.26 -2.71; Al 2.69 -0.87 -1.64; Al 2.30 -1.45 1.83; Al -3.23 -0.16 -0.87; N 2.86 -1.80 0.06; Al 0.21 -0.04 3.50; N 2.34 2.50 0.78; Al -2.58 -0.48 2.43"}, "cell 3": {"from_its_crystal_eV": 2.13, "charge_correction_in_that_eV": 0.11, "film's_bonds_changed": {"broken": {"Al–N": 5}, "made": {"Al–N": 5}}, "neighbours_Å": "N 1.99, N 2.10, Al 2.31, Al 2.39, Al 2.48, Al 2.54", "guest's_Bader_charge_e": -0.86, "cell's_moment_μB": 0, "highest_filled_level": {"over_the_film's_valence_edge_eV": 0.74, "share_on_the_guest": 0.28}, "atoms_within_3.6_Å_of_the_guest_xyz": "N 1.67 1.05 0.30; N -0.57 -1.63 1.18; Al -0.92 -0.31 -2.10; Al 0.08 -2.34 -0.50; Al 1.54 0.86 -1.74; Al -2.22 -0.49 1.12; Al 1.31 1.22 2.14; Al 0.87 2.80 0.21; Al 1.14 -1.82 2.12; N -2.69 1.38 0.62; N -0.01 2.56 1.96; N 0.44 0.35 -3.18; Al -2.31 2.08 -1.07; N 1.55 -2.91 0.46; N 0.92 -0.23 3.21; N -0.08 -2.39 -2.37; Al 3.40 0.26 0.00; N 2.98 -0.25 -1.75; N -0.72 3.29 -0.86; N -2.57 0.51 -2.36"}}}, "+1": {"mean_from_its_crystal_eV": {"r²SCAN": 1.09, "r²SCAN+rVV10": 1.01, "PBEsol": 0.78}, "mean_from_the_free_atom_eV": {"r²SCAN": -2.8, "r²SCAN+rVV10": -3.13, "PBEsol": -3.29, "HSE06": -2.38, "DD-PBE0": -2.41}, "r²SCAN_lowest_sites": {"cell 1": {"from_its_crystal_eV": 1.21, "charge_correction_in_that_eV": 0.17, "film's_bonds_changed": {"made": {"Al–N": 1}}, "neighbours_Å": "N 1.78, N 1.84", "guest's_Bader_charge_e": 0.35, "cell's_moment_μB": 0, "atoms_within_3.6_Å_of_the_guest_xyz": "N 1.21 1.22 0.48; N -1.28 -1.13 -0.68; Al -1.10 -0.07 -2.16; Al -2.49 -0.50 0.78; Al -0.09 -2.67 -0.42; Al 0.05 2.59 0.90; Al 2.14 0.25 1.78; Al 2.13 1.74 -0.98; N -1.84 -0.32 2.55; N 1.55 -2.40 -1.36; Al -0.28 -1.33 2.90; N -0.30 -2.81 1.57; N -0.93 3.14 -0.57; N -3.11 1.14 0.29; N 0.21 -0.22 -3.36; Al -2.41 2.20 -1.07; Al 1.78 -1.14 -2.71; N 2.62 0.41 -2.19; N 1.13 -0.14 3.30; N -0.28 2.35 2.63"}, "cell 2": {"from_its_crystal_eV": 1.02, "charge_correction_in_that_eV": 0.14, "film's_bonds_changed": {"broken": {"Al–N": 2}, "made": {"Al–N": 2}}, "neighbours_Å": "N 1.85, N 1.91, Al 2.42, Al 2.52, N 2.56, Al 2.85", "guest's_Bader_charge_e": 0.31, "cell's_moment_μB": 0, "atoms_within_3.6_Å_of_the_guest_xyz": "N -0.76 -0.40 1.64; N 0.23 1.06 -1.57; Al 2.10 1.14 -0.36; Al -1.68 1.49 -1.13; N 2.49 -0.56 0.25; Al -2.48 -0.82 0.90; Al -0.81 1.43 2.24; N -0.68 2.62 0.80; Al 1.90 -1.94 -0.88; Al 0.29 -0.27 -2.93; N -3.01 0.78 0.09; Al -0.10 -1.85 2.51; N -2.44 -2.32 -0.35; N 2.02 -1.10 -2.55; N 0.65 -3.38 -0.72; N -2.67 0.16 -2.33; Al -0.99 -3.44 0.23"}, "cell 3": {"from_its_crystal_eV": 1.05, "charge_correction_in_that_eV": 0.16, "film's_bonds_changed": "none", "neighbours_Å": "N 1.90, N 1.93, Al 2.52, Al 3.08", "guest's_Bader_charge_e": 0.36, "cell's_moment_μB": 0, "atoms_within_3.6_Å_of_the_guest_xyz": "N 1.84 0.36 -0.30; N -1.80 -0.63 -0.30; Al -0.52 -0.35 -2.44; Al -1.56 -1.78 1.18; Al 1.51 1.69 -1.61; Al 2.28 -1.31 -0.95; N -0.91 -0.75 2.56; N 0.93 -1.53 -2.47; Al -0.43 2.95 0.75; Al 0.66 -1.73 2.48; Al -2.95 0.92 0.04; N 0.02 1.39 -2.77; N -1.94 2.43 -0.34; Al 2.92 0.55 1.19; N -0.05 -3.00 1.36; N 1.05 3.14 -0.47; N 2.14 -0.54 2.53; Al -1.60 0.90 2.95; N -0.34 2.37 2.56; Al -2.68 -1.69 -1.51; Al 1.24 1.44 2.99; Al -1.33 2.58 -2.12"}}}}, "charges_with_no_value": {"0": "In r²SCAN an electron lies in the film, away from the guest, in most or all of the cells.", "+2": "In r²SCAN a hole lies in the film, or in a new bond between its anions, in most or all of the cells."}, "run_times": ["the guest's starting places, by geometry alone, 3 runs: 5 to 6 s each on 4 vCPUs (AMD EPYC).", "relaxations with a learned potential, and not DFT, 24 runs (109 atoms): 5 to 20 s each on one shared H100.", "relaxations at each charge, in r²SCAN at the searches' cutoff, in our DFT code, 3 runs (109 atoms): 46 to 59 s each on one H200.", "single points in r²SCAN, then r²SCAN+rVV10, then PBEsol, with the search for lower states, in our DFT code, 9 runs (108 to 109 atoms): 38 to 84 s each on 8 vCPUs (AMD EPYC).", "single points in HSE06, then DD-PBE0, with the search for lower states, in our DFT code, 9 runs (108 to 109 atoms): 12 to 17 s each on one H200.", "relaxations of the film with the guest taken out, in r²SCAN at the searches' cutoff, in our DFT code, 3 runs (108 atoms): 58 to 71 s each on 4 vCPUs (AMD EPYC).", "single points in r²SCAN, with the search for lower states, in our DFT code, 3 runs (108 atoms): 23 to 31 s each on 8 vCPUs (AMD EPYC).", "the free atom in r²SCAN, in our DFT code (1 atoms): 21 s on 8 vCPUs (AMD EPYC).", "the free atom in r²SCAN+rVV10, in our DFT code (1 atoms): 31 s on 8 vCPUs (AMD EPYC).", "the free atom in PBEsol, in our DFT code (1 atoms): 10 s on 8 vCPUs (AMD EPYC).", "the free atom in HSE06, in our DFT code (1 atoms): 35 s on 8 vCPUs (AMD EPYC).", "the free atom in DD-PBE0, in our DFT code (1 atoms): 31 s on 8 vCPUs (AMD EPYC).", "the guest's own crystal, relaxed in r²SCAN, in our DFT code (1 atoms): 8 s on 8 vCPUs (AMD EPYC).", "the guest's own crystal, relaxed in r²SCAN+rVV10, in our DFT code (1 atoms): 10 s on 8 vCPUs (AMD EPYC).", "the guest's own crystal, relaxed in PBEsol, in our DFT code (1 atoms): 7 s on 8 vCPUs (AMD EPYC)."]}